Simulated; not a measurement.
{"formula": "Cs2SrCaF6", "space_group": "P4/mmm", "property": "refractive index and optical absorption", "method": {"name": "r²SCAN by independent particles, moved to HSE06's gap, without excitons, local fields, phonons or spin–orbit coupling", "program": "dft", "known_error": "In our tests on 54 crystals with direct gaps over 1.2 eV, it missed the refractive index measured below the gap by 3% on average, while Abbe numbers were about a quarter too high, and absorption near the edge was often only half the measured."}, "notes": ["The onsets rest on HSE06's gap, which is too narrow in such halides, and leave out excitons, which lower a real edge and so take back part of that error. In our tests on five, that gap lay from 1.5 eV under the measured edge of absorption to 0.3 above it.", "The remaining notes are on the crystal's structure and ground state.", "The gap of a halide in r²SCAN is typically 25 to 35% too narrow, by our tests."], "structure": {"cell": {"a": 4.653, "c": 9.263}, "sites": [["Cs", "2g", 0, 0, 0.2575], ["Sr", "1c", 0.5, 0.5, 0], ["Ca", "1d", 0.5, 0.5, 0.5], ["F", "2e", 0, 0.5, 0.5], ["F", "2f", 0, 0.5, 0], ["F", "2h", 0.5, 0.5, 0.2608]], "relaxed_in": "r²SCAN", "starting_structure": "a calculated one from the Alexandria database"}, "values": {"refractive_index_at_long_wavelengths": 1.49, "electronic_permittivity": 2.21, "refractive_index_at_589_nm": 1.49, "birefringence_at_long_wavelengths": 0.001, "birefringence_at_589_nm": 0.001, "abbe_number": 88, "onset_of_direct_absorption_at_1_per_μm_eV": 8.85, "onset_above_band_gap_eV": 0.18, "onset_of_direct_absorption_at_10_per_μm_eV": 9.72, "direct_absorption_at_589_nm_per_μm": 0, "efficiency_of_an_ideal_solar_cell_0.5_μm_thick_by_direct_absorption_percent": 0.0}, "ground_state": {"method": "r²SCAN", "program": "dft", "energy_above_hull_meV_per_atom": 21, "magnetic_order": "none"}, "notes_on_the_results": {"notes": ["Every transition is moved up by 1.21 eV, which makes the least direct gap 8.67 eV, as in HSE06. That is also its band gap.", "The transition across r²SCAN's least direct gap, at Γ, is weak: its Kane energy 2|p|²/m is 0.76 eV, as a mean over polarisations (1.1 across c and 0.00 along c). That is summed over the 2 transitions within about 0.03 eV of the lowest. The first transition at that point whose mean Kane energy is 1 eV or more lies 0.18 eV higher.", "The polarisations' onsets lie close together: their spread, from where one reaches 1 per μm to where all do, is 0.01 eV.", "Up to 16 eV, the mean ε₂, smoothed by 0.1 eV, has peaks of 3.6 at 11.1 eV and 5.1 at 15.4 eV."]}, "run_times": {"this_property": ["HSE06 single point with band energies (10 atoms, 32 k-points, bands at 1 k-point): 7 s on 16 vCPUs (Intel Xeon).", "r²SCAN single point with independent-particle optics (10 atoms, 72 k-points, 95 bands, k·p interpolation between the k-points): 92 s on 4 vCPUs (Intel Xeon).", "r²SCAN single point with independent-particle optics (10 atoms, 72 k-points, 1 k-point for the optics, 39 empty bands): 15 s on 4 vCPUs (Intel Xeon).", "Together these used 9.0 vCPU-minutes."]}}